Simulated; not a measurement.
{"material": "amorphous Ni₅₀Pd₅₀", "nominal_atomic_percent": {"Ni": 50.0, "Pd": 50.0}, "how_its_cells_were_made": "The learned potential PET-MAD-S 1.6 cooled 6 melts of about 100 atoms (starting temperature 1500 to 1700 K) at 11 to 39 K/ps, with its pressure corrected to DFT's, to 45% of their starting temperature, and then to 300 K in a few ps. VASP, in r²SCAN at one k-point, without spin, then relaxed each glass's atoms and volume at 0 K. So fast a quench leaves more disorder than a real glass has, and the composition may really crystallise or unmix.", "cell": "Number 6 of 6. One cell's values scatter about the glass's.", "atoms_in_the_cell": {"Ni": 50, "Pd": 50}, "structure": {"method": "A learned potential's quench, relaxed in r²SCAN by VASP.", "cubic_cell_side_angstrom": 10.914, "positions_angstrom": {"Ni": [[1.0, 10.35, 1.87], [10.04, 9.5, 2.89], [9.71, 3.51, 10.43], [4.43, 6.42, 5.42], [9.2, 1.83, 1.15], [8.93, 0.96, 9.93], [4.91, 8.05, 1.35], [2.85, 9.99, 8.73], [4.98, 1.72, 1.57], [0.56, 8.4, 4.95], [5.17, 8.1, 3.66], [2.14, 1.45, 7.55], [1.33, 8.47, 7.14], [3.56, 5.14, 7.33], [0.77, 6.22, 3.81], [6.23, 6.56, 0.13], [3.04, 8.41, 4.89], [9.92, 9.0, 6.8], [5.22, 9.65, 8.28], [5.62, 0.16, 6.33], [1.29, 6.16, 8.11], [3.48, 3.19, 8.59], [2.07, 6.48, 5.81], [4.37, 0.97, 8.25], [1.69, 8.02, 9.5], [4.18, 8.28, 10.06], [8.44, 7.45, 10.76], [6.15, 2.94, 8.01], [9.23, 0.29, 7.64], [0.02, 0.4, 0.12], [5.76, 4.11, 0.75], [8.25, 0.42, 2.82], [4.54, 10.22, 4.32], [2.57, 7.68, 0.86], [6.96, 0.92, 0.49], [7.46, 9.62, 6.9], [4.15, 5.8, 1.04], [1.25, 8.2, 2.7], [0.76, 2.48, 0.69], [5.17, 2.24, 10.14], [2.27, 9.83, 0.06], [8.58, 2.76, 8.35], [10.21, 4.65, 8.24], [2.68, 0.98, 1.49], [3.34, 9.56, 2.33], [0.63, 10.78, 6.52], [7.41, 2.99, 10.39], [5.37, 8.62, 6.07], [6.54, 9.05, 10.72], [10.35, 7.55, 8.64]], "Pd": [[6.79, 0.58, 8.82], [3.23, 6.54, 3.2], [6.04, 5.3, 7.04], [3.2, 10.41, 6.39], [10.44, 5.95, 10.48], [10.84, 1.32, 2.99], [8.52, 9.27, 9.1], [4.4, 2.48, 6.19], [5.88, 10.28, 2.14], [4.62, 10.72, 10.7], [4.51, 3.83, 2.92], [1.48, 5.52, 1.34], [8.52, 4.42, 6.38], [1.39, 3.89, 7.05], [3.3, 3.45, 0.44], [3.05, 6.01, 9.81], [10.9, 8.57, 0.31], [7.23, 2.95, 2.23], [6.84, 6.83, 5.04], [8.74, 10.04, 0.77], [3.63, 7.67, 7.61], [2.41, 1.27, 9.98], [1.61, 1.92, 5.21], [6.08, 5.9, 2.67], [2.97, 4.35, 4.94], [7.54, 8.08, 2.21], [6.19, 7.44, 8.72], [1.29, 4.09, 9.75], [1.68, 10.42, 4.16], [8.27, 7.12, 7.24], [9.5, 10.8, 5.03], [1.86, 3.29, 2.78], [9.99, 6.88, 2.12], [8.58, 5.28, 3.76], [0.05, 4.11, 4.68], [0.29, 10.08, 8.92], [3.61, 1.43, 3.69], [6.2, 1.33, 4.07], [0.06, 1.92, 8.89], [7.52, 1.67, 6.35], [5.27, 4.77, 9.44], [8.13, 5.15, 0.98], [10.55, 6.3, 6.22], [6.38, 3.95, 4.8], [9.13, 7.92, 4.55], [8.82, 2.54, 4.19], [10.22, 2.22, 6.42], [7.95, 5.24, 9.18], [7.09, 9.68, 4.47], [10.24, 4.0, 2.07]]}}, "density": {"method": "The volume that VASP's r²SCAN gave after the learned potential's quench.", "known_error": "Against 31 measured amorphous metals it was 3% high on average, and its root-mean-square error in a change was 9%.", "g_per_cm3": 10.5}, "resistivity": {"method": "Calculated by the Kubo–Greenwood formula, in r²SCAN without spin, by our plane-wave PAW DFT code, at 500 eV on a shifted 3×3×3 mesh. The formula's delta function is broadened to a half-width of 0.1 eV at 1/e of its height. The conductivity is averaged over the axes. The structure is VASP's relaxed one, with no thermal motion, so the temperature enters only by the Fermi function. Spin–orbit coupling, localisation beyond the cell, and a real sample's impurities, voids and surfaces are left out.", "known_error": "It narrowly missed our bar on 93 measured amorphous metals with under 40% of Mn, Fe and Co. It was about 10% low on average, and the root-mean-square error of the logarithm was 26% (32% among films), against 53% for one constant. By a split made afterwards, the 71 that are based on transition metals give 21% against 28%, with 83% of clearly different pairs in the right order, where our bar is 85%. All ten that measure over 300 µΩ cm came out at 0.4 to 0.7 of that. Only one of the 93 held nitrogen, and none was a boride or phosphide of an early transition metal.", "cautions": ["Some of these results are doubtful; see the notes after them."], "at_300_k_microohm_cm": 62.4, "at_other_broadenings_microohm_cm": {"0.05 eV": 61.3, "0.2 eV": 70.4, "0.4 eV": 92.5}, "notes_on_the_results": {"cautions": ["Among the 16 checked alloys that were calculated at under 100 µΩ cm, one constant did nearly as well as this method (27% against 24%), and so good a conductor can need a larger cell."]}}, "density_of_states": {"method": "Our sums over the same levels, in r²SCAN without spin, by our plane-wave PAW DFT code, each broadened by exp(−x²/s²) with s = 0.15 eV, and counting both spins.", "known_error": "It wasn't checked against measurements. A measured Sommerfeld coefficient is larger than the bare one, by the electrons' coupling to vibrations and spins.", "at_the_fermi_level_per_ev_and_atom": 2.4}, "run_times": ["r²SCAN ground state and Kubo–Greenwood sums in our DFT code (100 atoms): 362 s on 16 vCPUs (AMD EPYC)."]}